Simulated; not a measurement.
{"formula": "Y3MgCo8", "space_group": "R3m", "property": "relaxed structure and formation energy", "method": {"name": "r²SCAN", "program": "dft", "known_error": "On magnetic metals in our tests, it missed measured formation enthalpies by 0.08 eV per atom and volumes by 2% on average. Its competing phases and elements may have used any of our builds. Put on one zero, their energies agreed within 0.13 meV per atom in nine of ten, but about one magnetic run in fifty ended in another state."}, "notes": ["A learned potential took the relaxation's first steps, and DFT finished it. No distortion of lower symmetry was looked for, except any that an order of spins or orbitals brings, so the crystal may be unstable against one.", "The hull is built from a list of measured and predicted phases of these elements, in the same method. Most of those were relaxed by a learned potential and then loosely by DFT, which in a few left the potential's cell as it was.", "In our tests the cohesive energies of 22 transition metals missed by 0.4 eV per atom on average, and a compound carries its elements' errors in proportion.", "The states at the Fermi level are averaged over about 0.1 eV.", "A label such as Y1 counts that element's sites, in the structure's order.", "The formation energy is relative to hcp Y (ferromagnetic in r²SCAN, unlike the real metal; the moments lower that metal by about 40 meV per Y atom), hcp Mg and ferromagnetic fcc Co (lower in r²SCAN than its usual form).", "Our list of phases has no other structure of this formula, so none was compared.", "r²SCAN puts the magnetic metals Cr, Fe and Co too low in energy beside many of their compounds, so one that has been made can seem unstable, most of all where that element is among its competing phases. In our tests, the formation energies of CoSb, Co₂P, Zr₂Co, HfCo₂, FeGe, FeSi and Cr₃Si lay about 0.1 to 0.2 eV per atom above measured ones, but those of Pt's alloys with Cr or Fe (CrPt₃, FePt, FePt₃ and Fe₃Pt) lay about as far below.", "r²SCAN can give a metal moments that are too large, or that the real one lacks, and can choose the wrong order."], "values": {"formation_energy_eV_per_atom": -0.078, "energy_above_hull_meV_per_atom": 50, "cohesive_energy_eV_per_atom": 4.4, "band_gap_eV": 0.0, "states_at_fermi_level_per_eV_per_atom": 0.89, "unenhanced_sommerfeld_coefficient_mJ_per_K2_per_mol_of_atoms": 2.09, "density_g_per_cm3": 7.03, "volume_Å3_per_atom": 15.0, "magnetic_order": "ferromagnetic", "kind_of_order_is_decided_in_this_method": true, "net_moment_μB_per_formula_unit": 9.85, "dimensions_of_bonding": 3, "is_polar": true, "nearest_neighbours_Å": {"Co–Co": 2.44, "Y–Co": 2.84, "Mg–Co": 2.89}, "neighbours": {"Y1": "12 Co (3 at 2.84, 3 at 2.95 and 6 at 2.96 Å), 3 Mg at 3.05 Å and 1 Y at 3.17 Å", "Y2": "12 Co (3 at 2.95, 6 at 2.98 and 3 at 2.99 Å) and 4 Y (3 at 3.11 and 1 at 3.17 Å)", "Y3": "12 Co (6 at 2.91, 3 at 2.97 and 3 at 3.09 Å), 1 Mg at 3.00 Å and 3 Y at 3.11 Å", "Mg": "12 Co (3 at 2.89, 3 at 2.93 and 6 at 2.94 Å) and 4 Y (1 at 3.00 and 3 at 3.05 Å)", "Co1": "6 Co (3 at 2.44 and 3 at 2.55 Å), 3 Mg at 2.93 Å and 3 Y at 2.95 Å [icosahedron]", "Co2": "6 Co (3 at 2.52 and 3 at 2.57 Å) and 6 Y (3 at 2.95 and 3 at 2.97 Å) [icosahedron]", "Co3": "6 Co at 2.44 to 2.58 Å, 4 Y (1 at 2.84, 2 at 2.91 and 1 at 2.99 Å) and 2 Mg at 2.94 Å [icosahedron]", "Co4": "6 Co at 2.51 to 2.57 Å, 1 Mg at 2.89 Å and 5 Y (2 at 2.96, 2 at 2.98 and 1 at 3.09 Å) [icosahedron]"}, "lowest_mixture_of_other_formulas": [{"formula": "Y3Co8", "space_group": "Im-3m", "share_of_atoms": 0.917, "formation_energy_eV_per_atom": -0.14, "structure_is_by_analogy": true}, {"formula": "Mg", "share_of_atoms": 0.083}], "energy_above_that_mixture_meV_per_atom": 50}, "structure": {"cell": {"a": 5.026, "c": 24.683}, "sites": [["Y", "3a", 0, 0, 0], ["Y", "3a", 0, 0, 0.1285], ["Y", "3a", 0, 0, 0.5075], ["Mg", "3a", 0, 0, 0.629], ["Co", "3a", 0, 0, 0.3118], ["Co", "3a", 0, 0, 0.816], ["Co", "9b", 0.1624, 0.8376, 0.9004], ["Co", "9b", 0.167, 0.833, 0.3968]], "relaxed_in": "r²SCAN", "before_relaxation": {"source": "a calculated one from the Alexandria database", "space_group": "R3m", "cell": {"a": 5.024, "c": 24.686}, "sites": [["Y", "3a", 0, 0, 0], ["Y", "3a", 0, 0, 0.1273], ["Y", "3a", 0, 0, 0.5071], ["Mg", "3a", 0, 0, 0.6293], ["Co", "3a", 0, 0, 0.315], ["Co", "3a", 0, 0, 0.8157], ["Co", "9b", 0.1661, 0.8339, 0.9002], ["Co", "9b", 0.1681, 0.8319, 0.3975]]}}, "run_times": {"relaxation_and_ground_state": ["The learned potential PET-OMat, first guess at the structure, which DFT may not use (12 atoms): 12 s on 4 vCPUs (AMD EPYC).", "r²SCAN single point, 3 runs (12 atoms, spin-polarised): from 56 s (64 k-points) to 1.8 min (256 k-points, light settings) on 4 vCPUs (AMD EPYC), summing to 4.2 min.", "r²SCAN relaxation, 6 runs (spin-polarised): from 21 s (12 atoms, 256 k-points, 6 steps) to 1.9 min (24 atoms, 128 k-points, 14 steps) on 16 vCPUs (AMD EPYC), summing to 5.1 min.", "r²SCAN single point, 8 runs (12 atoms, 256 k-points, light settings): from 18 s to 53 s (spin-polarised) on 4 vCPUs (AMD EPYC), summing to 5.0 min.", "r²SCAN single point, 17 runs (spin-polarised): from 20 s (24 atoms, 128 k-points, light settings) to 41 s (24 atoms, 256 k-points) on 16 vCPUs (AMD EPYC), summing to 7.8 min.", "r²SCAN single point with band energies (12 atoms, 512 k-points, bands at 150 k-points, spin-polarised): 46 s on 16 vCPUs (AMD EPYC).", "Together these used 4.3 vCPU-hours."]}}